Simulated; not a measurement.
{"material": "amorphous Ge₄₂Se₃₀S₂₈", "nominal_atomic_percent": {"Ge": 42.0, "S": 28.0, "Se": 30.0}, "how_its_cells_were_made": "A learned potential (a NEP) cooled 6 melts of about 100 atoms (starting temperature 1200 K) at 0.7 K/ps, under 0.3 GPa, and another, PET-MAD, annealed them. VASP, in r²SCAN+rVV10 without spin, then relaxed each glass's atoms and volume at 0 K. The melts were cooled under a load, which was chosen to bring six trial glasses near their measured densities. So fast a quench leaves more disorder than a real glass has, and the composition may really crystallise or unmix.", "cell": "Number 5 of 6. One cell's values scatter about the glass's.", "atoms_in_the_cell": {"Ge": 42, "S": 28, "Se": 30}, "structure": {"method": "A learned potential's quench, last relaxed in r²SCAN+rVV10 by our DFT code.", "cubic_cell_side_angstrom": 13.9, "positions_angstrom": {"Ge": [[6.09, 12.58, 11.06], [1.83, 9.11, 3.4], [7.23, 12.65, 8.71], [2.02, 8.52, 6.89], [10.4, 10.73, 0.4], [10.76, 7.31, 13.2], [9.86, 3.49, 4.87], [13.59, 9.88, 12.49], [13.75, 8.2, 10.49], [4.55, 5.83, 8.36], [9.63, 13.67, 6.03], [2.31, 12.19, 12.86], [7.24, 5.18, 2.58], [11.06, 7.04, 6.51], [4.18, 3.3, 0.8], [4.48, 11.29, 4.22], [8.17, 10.85, 5.28], [4.38, 0.05, 7.06], [5.15, 9.6, 13.0], [7.29, 4.64, 10.18], [9.56, 1.76, 1.84], [13.6, 4.21, 10.83], [13.78, 1.18, 12.86], [4.27, 11.48, 6.68], [7.84, 6.51, 7.39], [0.79, 0.0, 7.04], [7.4, 2.66, 13.34], [13.57, 8.66, 5.99], [8.52, 10.34, 11.19], [0.92, 0.13, 1.99], [2.65, 5.84, 11.51], [12.9, 0.64, 3.99], [0.39, 3.98, 6.85], [2.24, 3.2, 8.53], [2.68, 2.93, 3.92], [10.16, 6.72, 9.83], [7.44, 12.75, 0.9], [13.73, 12.54, 10.37], [6.01, 9.5, 1.67], [3.43, 0.74, 4.9], [8.33, 8.44, 1.74], [3.11, 7.23, 0.69]], "S": [[9.47, 13.49, 1.8], [6.32, 0.7, 7.81], [9.74, 1.9, 6.51], [2.72, 10.42, 7.89], [1.76, 13.08, 5.21], [11.34, 8.25, 10.93], [0.27, 6.36, 11.88], [1.91, 11.72, 10.71], [4.41, 3.98, 3.02], [0.91, 10.98, 0.16], [12.2, 11.47, 11.54], [3.1, 10.72, 2.53], [2.02, 4.5, 5.33], [7.83, 13.1, 4.87], [5.65, 6.19, 10.31], [8.61, 8.01, 8.86], [13.47, 1.75, 6.31], [4.9, 7.42, 1.96], [9.04, 6.86, 5.55], [13.32, 0.8, 10.69], [8.91, 8.94, 13.3], [2.73, 5.15, 13.84], [6.26, 9.91, 4.14], [4.42, 11.81, 13.43], [7.93, 4.38, 8.06], [1.99, 3.41, 10.78], [4.43, 3.63, 8.08], [9.6, 2.69, 13.7]], "Se": [[7.91, 2.78, 3.27], [11.48, 2.57, 3.08], [9.15, 5.37, 11.5], [11.56, 12.77, 4.92], [6.77, 2.49, 11.03], [13.32, 3.44, 13.16], [11.48, 5.51, 8.29], [6.37, 4.68, 0.22], [6.43, 10.75, 7.36], [8.29, 12.58, 12.31], [13.86, 10.24, 4.28], [6.04, 10.04, 10.74], [5.67, 6.97, 6.62], [12.8, 6.62, 4.98], [1.11, 7.44, 1.92], [13.28, 12.27, 8.04], [11.63, 9.24, 7.22], [4.82, 13.51, 3.32], [2.53, 0.65, 8.63], [12.66, 0.06, 0.67], [1.11, 2.63, 2.21], [3.23, 8.0, 4.97], [6.16, 0.92, 0.36], [12.28, 8.99, 0.45], [9.76, 10.06, 2.73], [9.56, 12.64, 8.2], [2.32, 6.76, 8.54], [2.21, 0.63, 13.3], [9.4, 6.31, 1.87], [3.01, 8.48, 12.55]]}}, "density": {"method": "The volume that VASP's r²SCAN+rVV10 gave after the learned potential's quench.", "known_error": "It was about 4% under the measured density in 32 chalcogenide glasses and films.", "g_per_cm3": 3.91}, "thermal_conductivity": {"method": "Calculated by the harmonic theory of Allen and Feldman, in r²SCAN+rVV10 without spin, by our plane-wave PAW DFT code. That relaxed the cell's atoms again at its volume, to 0.003 eV/Å, and found its force constants by perturbation theory, at 300 eV and Γ. They were interpolated to 4×4×4 wavevectors, with the long-ranged forces of the Born charges. A mode's diffusivity sums its couplings to the others by the heat flux, and we gave that sum's delta function a Gaussian's standard deviation of 0.51 meV, which is four spacings of the lower half of the modes. The modes have Bose–Einstein statistics, and the structure is frozen at every temperature. Anharmonicity, the long free paths of sound waves, any electrons' heat and a film's interfaces are left out.", "known_error": "It usually reads low, and it failed its check on changes. For about 35 chalcogenide glasses and films at room temperature, it gave a median of about 0.75 of the measured value, and 0.6 to 1.15 for eight in ten. Most bulk selenides read about 0.7, as did Ge₂Sb₂Te₅, the best-measured film, while one laboratory's films and two Te-rich glasses mostly read high. It followed the changes among bulk Ge–Ga–Se glasses, but among like tellurides it did worse than assuming none. Other temperatures are unchecked, and many such glasses soften or crystallise below 600 K.", "at_300_k_w_per_m_k": 0.188, "along_x_y_and_z_at_300_k_w_per_m_k": [0.196, 0.172, 0.196], "by_temperature_w_per_m_k": {"100 K": 0.16, "150 K": 0.175, "200 K": 0.182, "250 K": 0.186, "300 K": 0.188, "400 K": 0.191, "500 K": 0.192, "600 K": 0.192}}, "dielectric_response": {"method": "Perturbation theory in r²SCAN+rVV10 by our DFT code, on one shifted k-point, with the ions' part from the harmonic modes at Γ. One soft mode can dominate that part in a cell.", "known_error": "These weren't checked against measurements, and defect levels in a quenched cell's gap can inflate them. In 99 chalcogenide cells the electronic constant was a median 6% above that of a method in VASP, and the static one 9%.", "electronic_dielectric_constant": 7.52, "static_dielectric_constant": 13.6, "mean_born_charges_e": {"Ge": 2.3, "S": -1.82, "Se": -1.52}}, "run_times": ["r²SCAN+rVV10 relaxation, perturbation theory with a field and Allen–Feldman sums in our DFT code (100 atoms): 954 s on 16 vCPUs (AMD EPYC)."]}